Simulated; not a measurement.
{"formula": "Pr2Si2O7", "space_group": "P2_1/c", "property": "refractive index and optical absorption", "method": {"name": "r²SCAN by independent particles, moved to HSE06's gap, without excitons, local fields, phonons or spin–orbit coupling", "program": "our DFT code"}, "notes": ["The 4f electrons of Pr are held in the core, so every transition from or to them is missing, and the real crystal can absorb light below these onsets.", "The onsets share the error of HSE06's gap. In our tests on 19 crystals other than halides to which it gave over 6 eV, HSE06 missed the measured gap, mostly an edge of absorption, by 0.65 eV on average, and was usually too narrow.", "The remaining notes are on the crystal's structure and ground state.", "Pr is calculated as trivalent, with its 4f electrons held in the core, so their moment and levels are left out. Its PAW file is pslibrary's, regenerated with an added f projector that was set by agreement with VASP.", "Pr's filled 4f level can really lie above the anions' bands, and narrow the gap greatly.", "The gap in r²SCAN is usually too narrow, unless a real 4f level lies inside it."], "caution": "The crystal's structure or ground state is in some doubt; see the notes after the results.", "values": {"refractive_index_at_long_wavelengths": 1.75, "electronic_permittivity": 3.06, "refractive_index_at_589_nm": 1.77, "birefringence_at_long_wavelengths": 0.005, "birefringence_at_589_nm": 0.005, "abbe_number": 57, "onset_of_direct_absorption_at_1_per_μm_eV": 7.04, "onset_above_band_gap_eV": 0.2, "onset_of_direct_absorption_at_10_per_μm_eV": 7.45, "direct_absorption_at_589_nm_per_μm": 0, "efficiency_of_an_ideal_solar_cell_0.5_μm_thick_by_direct_absorption_percent": 0.0}, "structure": {"cell": {"a": 5.425, "b": 8.727, "c": 14.139, "beta": 112.29}, "sites": [["Pr", "4e", 0.0188, 0.1894, 0.2681], ["Pr", "4e", 0.3478, 0.1066, 0.5893], ["Si", "4e", 0.2982, 0.7452, 0.0268], ["Si", "4e", 0.407, 0.5055, 0.6793], ["O", "4e", 0.0752, 0.6538, 0.0565], ["O", "4e", 0.2415, 0.7369, 0.9067], ["O", "4e", 0.2433, 0.5862, 0.7409], ["O", "4e", 0.2761, 0.0277, 0.7519], ["O", "4e", 0.3195, 0.1717, 0.1729], ["O", "4e", 0.3344, 0.5789, 0.5663], ["O", "4e", 0.4258, 0.1442, 0.4201]], "relaxed_in": "r²SCAN", "starting_structure": "a measured one from the Crystallography Open Database"}, "ground_state": {"method": "r²SCAN", "program": "our DFT code", "energy_above_hull_meV_per_atom": 0, "magnetic_order_without_4f_moments": "none"}, "notes_on_the_results": {"notes": ["Every transition is moved up by 1.09 eV, which makes the least direct gap 6.85 eV, as in HSE06. That is also its band gap.", "The transition across r²SCAN's least direct gap, at Γ, is weak: its Kane energy 2|p|²/m is 0.02 eV, as a mean over polarisations. The first transition at that point whose mean Kane energy is 1 eV or more lies 0.87 eV higher.", "Some polarisation reaches 1 per μm at 7.00 eV, and at 7.15 eV all of them do, a spread of 0.16 eV. The first polarisation lies at 4° from a and the last nearly perpendicular to the ab plane, 89° apart.", "Up to 14 eV, the mean ε₂, smoothed by 0.1 eV, has a peak of 5.0 at 9.7 eV.", "The remaining notes are on the crystal's structure and ground state.", "Only estimates put some other structures of this formula higher, so one may still be lower. They rest partly on a stored DFT result in VASP's r²SCAN, shifted by a fit to the scale of our DFT code's r²SCAN, and partly on a structure that a learned potential relaxed, and DFT didn't."], "on_the_method": {"known_error": "We have no test with 4f electrons held in the core, and in our tests on 54 other crystals with direct gaps over 1.2 eV, it missed the refractive index measured below the gap by 3% on average."}}, "run_times": {"this_property": ["Our DFT code, HSE06 single point with band energies (44 atoms, 18 k-points, bands at 7 k-points): 8.0 min on 32 vCPUs (AMD EPYC).", "Our DFT code, r²SCAN single point with independent-particle optics, 2 runs (44 atoms, 30 k-points): 26 s (1 k-point for the optics, 131 empty bands) and 13 min (181 empty bands, k·p interpolation between the k-points) on 16 vCPUs (AMD EPYC).", "Together these used 7.8 vCPU-hours."]}}